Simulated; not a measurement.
{"formula": "CrP3O9", "space_group": "C2/c", "property": "dielectric response", "method": {"name": "r²SCAN+U (U = 1 eV on Cr) finite displacements for the vibrations and the Born charges, by forces and Berry phases, and HSE06 perturbation theory for the electronic permittivity, at 0 K, in its magnetic order", "program": "dft", "known_error": "In our tests of this method on magnetic insulators in which HSE06 gave a value, most of them with a U, the electronic permittivity was typically 5% from the measured one (12 crystals, whose mean errors reached 10%), and the static one typically 7% (15, many measured at room temperature, whose mean errors reached 21%)."}, "notes": ["Perturbation theory here doesn't take r²SCAN with spin, so the electronic permittivity is HSE06's, on the same structure.", "The indices and the reflectance, at normal incidence, hold well below the gap and above the vibrations, and the polarisability is by Clausius and Mossotti's relation. A single permittivity is a mean over directions, and the single index and the reflectance follow from the mean electronic permittivity. The principal indices are listed lowest first, and the birefringence is their spread.", "Tensors have x along a and y in the plane of a and b, and a Born tensor is that of the atom at its site's listed position, with a row for each direction of the field. An element's sites are numbered in the structure's order.", "The listed frequencies are harmonic, at Γ and transverse, with each degenerate set given once, and a negative one is imaginary. Stability away from Γ wasn't calculated.", "The remaining notes are on the crystal's structure and ground state.", "In our tests on oxides, the gap in r²SCAN with a U missed measured ones by 0.5 eV on average, and was about as often too wide as too narrow.", "r²SCAN+U can choose the wrong magnetic order, or give one to a crystal that really has none."], "structure": {"cell": {"a": 13.074, "b": 6.457, "c": 9.355, "beta": 126.18}, "sites": [["Cr", "4c", 0.25, 0.25, 0], ["P", "4e", 0, 0.4553, 0.25], ["P", "8f", 0.1145, 0.0952, 0.1791], ["O", "4a", 0, 0, 0], ["O", "8f", 0.0571, 0.311, 0.1775], ["O", "8f", 0.1025, 0.4271, 0.9074], ["O", "8f", 0.1403, 0.0288, 0.8314], ["O", "8f", 0.2236, 0.1321, 0.1709]], "relaxed_in": "r²SCAN+U (U = 1 eV on Cr)", "starting_structure": "a calculated one from the Materials Project"}, "values": {"static_permittivity": null, "electronic_permittivity": 2.73, "ionic_permittivity": null, "refractive_index": 1.65, "principal_refractive_indices": [1.645, 1.645, 1.665], "birefringence": 0.02, "reflectance_below_the_gap": 0.06, "electronic_polarisability_Å3_per_formula_unit": 13.9, "static_permittivity_tensor": null, "electronic_permittivity_tensor": [[2.77, 0, -0.02], [0, 2.71, 0], [-0.02, 0, 2.71]], "born_charges_e": [{"site": "Cr", "mean": 3.62, "tensor": [[3.71, -0.06, -0.34], [-0.13, 3.54, 0.04], [0.42, 0.15, 3.6]]}, {"site": "P1", "mean": 4.17, "tensor": [[4.05, 0, 0.56], [0, 4.6, 0], [0.03, 0, 3.87]]}, {"site": "P2", "mean": 4.14, "tensor": [[4.21, -0.39, 0.39], [0.47, 4.0, -0.12], [-0.63, 0.18, 4.2]]}, {"site": "O1", "mean": -1.99, "tensor": [[-1.35, -0.38, -0.88], [-0.53, -1.39, -1.11], [-0.74, -1.01, -3.24]]}, {"site": "O2", "mean": -1.94, "tensor": [[-2.08, 1.35, 0.28], [1.27, -2.66, -0.29], [0.45, -0.41, -1.07]]}, {"site": "O3", "mean": -1.72, "tensor": [[-1.58, 0.68, -0.83], [0.64, -1.75, 0.87], [-0.64, 0.68, -1.82]]}, {"site": "O4", "mean": -1.7, "tensor": [[-1.16, -0.11, -0.02], [0.21, -1.82, -1.09], [0.28, -1.02, -2.13]]}, {"site": "O5", "mean": -1.68, "tensor": [[-2.6, -0.45, 0.51], [-0.62, -1.14, 0.26], [0.68, 0.25, -1.29]]}], "infrared_active_frequencies_cm-1": [-62, 12, 99, 107, 148, 149, 186, 196, 225, 256, 265, 302, 317, 333, 337, 344, 353, 368, 385, 400, 423, 430, 440, 457, 496, 541, 550, 565, 589, 602, 684, 747, 991, 1037, 1076, 1086, 1177, 1180, 1195, 1203, 1218, 1231], "permittivity_that_each_adds": null, "other_optical_frequencies_cm-1": [100, 144, 162, 206, 213, 231, 255, 279, 304, 307, 338, 358, 367, 399, 412, 418, 470, 493, 513, 562, 570, 655, 698, 724, 780, 1049, 1082, 1156, 1172, 1207, 1223, 1226, 1336], "highest_polar_longitudinal_frequency_cm-1": 1344}, "ground_state": {"method": "r²SCAN+U", "program": "dft", "energy_above_hull_meV_per_atom": 11, "magnetic_order": "antiferromagnetic"}, "notes_on_the_results": {"notes": ["The static permittivity is too unsure to count as a result. A vibration at Γ is imaginary, at 62i cm⁻¹, so in r²SCAN+U the crystal would distort, unless zero-point motion or heat holds it. The ions' response holds only at a minimum. Moving the atoms along the vibration at 62i cm⁻¹ would lower the space group to Cc. From the electrons and the real vibrations alone, the static permittivity would be 8.68 along b, and from 5.39 to 5.64 in the plane of a and c, with a mean of 6.57.", "The lowest optical vibration's kinetic energy is 93% O, and the highest one's 60% O and 40% P.", "By site, the lowest vibration's kinetic energy is 39% O2, 29% O1 and 15% O3.", "The structure's symmetry forbids piezoelectricity.", "For comparison, the crystal was relaxed again and calculated wholly in PBEsol, with a U of 2.8 eV on Cr. Its volume there is 0.5% larger. Its gap on the k-mesh is then 3.20 eV. That gives a mean electronic permittivity of 3.05 and no firm static one, with the lowest vibration at 62i cm⁻¹. That relaxation, and any run in PBEsol with phonons or Berry phases, count in this record's times, but not in its values.", "The remaining notes are on the crystal's structure and ground state.", "The crystal lies 11 meV per atom above another structure of this formula, a measured one (COD 2106239) in space group P2_1/c."]}, "run_times": {"this_property": ["r²SCAN+U finite-difference Γ-point phonons with their ground state (52 atoms, 18 k-points, spin-polarised): 12 min on 16 vCPUs (AMD EPYC).", "r²SCAN+U single point with Berry-phase polarisation, 40 runs (52 atoms, 36 k-points, spin-polarised): 20 s to 2.0 min each on 16 vCPUs, summing to 35 min.", "HSE06 single point (52 atoms, 9 k-points, spin-polarised): 57 s on 16 vCPUs (AMD EPYC).", "HSE06 DFPT permittivity and Born charges with their ground state (52 atoms, 9 k-points, further k-points of its own for the field's response, spin-polarised): 7.3 min on 32 vCPUs (AMD EPYC).", "PBEsol+U single point, 2 runs (52 atoms, spin-polarised): 8 s (18 k-points) and 25 s (60 k-points) on 16 vCPUs (AMD EPYC).", "PBEsol+U relaxation (52 atoms, 18 k-points, spin-polarised, 6 steps): 22 s on 16 vCPUs (AMD EPYC).", "PBEsol+U single point with band energies, 2 runs (52 atoms, 60 k-points, spin-polarised): 34 s (bands at 11 k-points) and 55 s (bands at 44 k-points) on 16 vCPUs (AMD EPYC).", "PBEsol+U DFPT Γ-point phonons, permittivity and Born charges with their ground state (52 atoms, 18 k-points, further k-points of its own for the field's response, spin-polarised): 4.9 min on 16 vCPUs (AMD EPYC).", "Together these used 19 vCPU-hours."]}}